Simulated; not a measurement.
{"formula": "YCu4P2", "space_group": "P4_2/mnm", "property": "Bader charges", "method": {"name": "r²SCAN, with Bader's analysis of the density", "program": "our DFT code", "known_error": "In our tests on over 100 crystals, our DFT code's and VASP's mean charges of an element differed by 0.01 e in the median, and by about 0.3 e at most, in perchlorates, where our DFT code's match a calculation with all the electrons."}, "notes": ["A Bader charge is not an oxidation state: in a salt it's usually smaller, and in an alloy it also counts how the atoms share the space.", "Our own script averages the atoms' charges, and gives any maximum of the density on a bond between two like atoms of a non-metal or metalloid to those atoms.", "Electrons between the atoms, as in an electride, count as an atom's unless the density has a maximum there."], "structure": {"cell": {"a": 7.209, "c": 3.779}, "sites": [["Y", "2a", 0, 0, 0], ["Cu", "8i", 0.164, 0.5839, 0], ["P", "4f", 0.2869, 0.2869, 0]], "relaxed_in": "r²SCAN", "starting_structure": "a calculated one from the Alexandria database"}, "values": {"mean_charges_e": {"Y": 1.74, "Cu": 0.11, "P": -1.08}, "mean_basin_volumes_Å3": {"Y": 14.1, "Cu": 12.0, "P": 18.0}}, "ground_state": {"method": "r²SCAN", "program": "our DFT code", "energy_above_hull_meV_per_atom": 0, "magnetic_order": "none"}, "run_times": {"this_property": ["Our DFT code, r²SCAN single point with Bader charges (14 atoms, 448 k-points): 38 s on 4 vCPUs (AMD EPYC)."]}}